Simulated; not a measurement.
{"film": "amorphous MgSiO₃", "guest": "Mn", "method": "Plane-wave PAW DFT in our DFT code, at Γ, in fixed periodic cells with one added atom of the guest. Many starts were proposed by a learned potential, and r²SCAN found every structure here, with a cutoff of 330 eV, coarse grids and a held total spin. Energies are single points at those structures, with a free spin and the program's search for lower electronic states, in r²SCAN, r²SCAN+rVV10 and PBEsol at 570 eV, and in HSE06 and DD-PBE0 at 510 eV. (The cutoffs are smooth, and the program's warnings quote their upper ends, 10% higher.) Another method may prefer another site, spin or path than r²SCAN's. DD-PBE0 is PBE0 with 1/ε∞ of exact exchange, here 0.4. A full shell with a wide gap was tested for a magnetic state only in r²SCAN. There is no spin–orbit coupling, and no thermal or zero-point term. A cell's highest filled and lowest empty Kohn–Sham levels are given where they lie at the guest, shifted for its images, which can put them outside the gap.", "cells": "The film is modelled by 5 periodic cells, with no surface, which were chosen from 8 for a low energy and a wide gap. They were quenched from the melt, with springs to keep hot anions from pairing: 5 by the learned potential NEP89, under 1 GPa, at a median of about 9 K/ps. The learned potential PET-MAD-S 1.6 then annealed each briefly and kept whichever of 210 or more local disturbances lowered it, and r²SCAN+rVV10 relaxed it to zero stress. This record uses 2 of them.", "check_against_measurements": "We found no measured energy of solution or charge level to check these against. Ten ions' bonds in silica, two silicate glasses and As₂Se₃ were a mean of 3.7% from those in X-ray absorption, and mostly too long, which missed our mark of 3%. The measured ions have compensating charges nearby, which these lack, and six are in a glass of another composition.", "known_errors": "Cells scatter by a median 0.14 eV, and in 10 trials another seed's first search moved the stablest energy by a mean of 0.15 eV (each about 6% of a typical one), and at worst by 0.65 eV. In cells four times as large, 9 energies at charge +1 moved by a mean of 0.02 eV (about 1%), 16 at +2 by 0.10 eV (2%), and 10 at higher charges by 0.25 eV (5%), and at worst by 0.53 eV. About a tenth of charged sites have a potential that is centred away from the guest, and can be further off. VASP's r²SCAN, at the same structures, differed from 21 energies of solution by a mean of 0.04 eV (1.5%). A search twice as hard found a site over 0.1 eV lower for 16 of 81 charges, and ended that much higher for 3. Real films have rarer and deeper sites, and other defects, than a few small cells do, and their density may differ.", "film_alone": {"atoms_in_a_cell": {"Mg": 22, "O": 66, "Si": 22}, "density_g_per_cm3": 2.81, "r²SCAN_permittivity_at_Γ_as_a_median_of_three_cells": {"static": 7.14, "optical": 2.53}, "gap_at_Γ_eV": {"r²SCAN": 4.49, "r²SCAN+rVV10": 4.39, "PBEsol": 3.8, "HSE06": 5.57, "DD-PBE0": 7.84}}, "definitions": "An energy of solution is that of moving one atom from its own crystal (Mn started in its antiferromagnetic tetragonal (γ) form, which in r²SCAN and r²SCAN+rVV10 slides to bcc, relaxed in each semilocal method on a dense mesh), or from the vacuum, to the lowest site found in a cell. Any electrons go to or from the middle of that method's gap. A real contact sets another Fermi level, and each eV higher adds the charge × 1 eV, so a negative energy needn't mean that the metal dissolves. A charge is the whole cell's, and needn't be the guest's oxidation state. Its images are corrected by Kumagai and Oba's scheme. Charges from 0 to +4 were tried. A learned potential relaxed over 100 starts in a cell, in its voids and its bonds, and at each charge r²SCAN relaxed the lowest few and some others. In cell 1 r²SCAN also started from low sites found there for Pt and Mo. In cell 2 r²SCAN also started from low sites found there for Al, Zn and Mg. The guest replaces no atom, so a slow reaction with the film could end lower. A charge has values only if r²SCAN leaves no loose electron, hole or spin in the film in at least half of the cells, though the film's own bonds may take up or give a pair of electrons. A level under 0 or over the gap lies in a band. Two of the film's atoms count as bonded up to 0.33 Å over their covalent radii's sum, unless both are Si, Ge, B or P and they share two or more N, O or C neighbours. A bond is listed as broken or made only if their distance also changes by over 0.5 Å, and a metal's contacts with metals, Si or Ge aren't listed.", "references'_moments_μB": {"the_free_atom": 5.0, "an_atom_of_its_crystal": {"r²SCAN": 3.7, "r²SCAN+rVV10": 3.7, "PBEsol": 0.9}}, "methods_agree_on": {"the_sign_from_its_crystal": false, "the_sign_from_the_free_atom": true}, "doubts": ["Some of these results are doubtful; see the notes after them."], "notes_on_the_results": {"doubts": ["At charge +1 in cell 2, in r²SCAN, r²SCAN+rVV10, PBEsol, HSE06 and DD-PBE0, an electron lies in the film, away from the guest.", "At charge +1 in cell 2, the state in PBEsol has a moment of about 4 μB, but the structure was found with 6.", "At charge +1 in cell 2, the program questions the state or energy in HSE06 and DD-PBE0 (gap_may_close)."]}, "run_times": ["the guest's starting places, by geometry alone, 2 runs: 9 to 11 s each on 4 vCPUs (AMD EPYC 9755).", "relaxations with a learned potential, and not DFT, 20 runs (111 atoms): 8 to 35 s each on one shared H100.", "relaxations at each charge, in r²SCAN at the searches' cutoff, in our DFT code, 2 runs (111 atoms): 269 to 277 s each on one H100.", "relaxations at each charge, in r²SCAN at the searches' cutoff, in our DFT code, 12 runs (111 atoms): 451 to 2,892 s each on 4 vCPUs (AMD EPYC 9755).", "single points in r²SCAN, then r²SCAN+rVV10, then PBEsol, with the search for lower states, in our DFT code, 12 runs (110 to 111 atoms): 44 to 416 s each on 8 vCPUs (AMD EPYC, AMD EPYC 9755).", "single points in HSE06, then DD-PBE0, with the search for lower states, in our DFT code, 2 runs (110 atoms): 12 s each on one H200.", "relaxations of the film with the guest taken out, in r²SCAN at the searches' cutoff, in our DFT code, 6 runs (110 atoms): 194 to 892 s each on 4 vCPUs (AMD EPYC 9755).", "single points in r²SCAN, with the search for lower states, in our DFT code, 6 runs (110 atoms): 92 to 384 s each on 8 vCPUs (AMD EPYC 9755).", "single points in HSE06, then DD-PBE0, with the search for lower states, in our DFT code, 10 runs (111 atoms): 26 to 57 s each on one H100.", "the free atom in r²SCAN, in our DFT code (1 atoms): 28 s on 8 vCPUs (AMD EPYC).", "the free atom in r²SCAN+rVV10, in our DFT code (1 atoms): 37 s on 8 vCPUs (AMD EPYC).", "the free atom in PBEsol, in our DFT code (1 atoms): 21 s on 8 vCPUs (AMD EPYC).", "the free atom in HSE06, in our DFT code (1 atoms): 31 s on 8 vCPUs (AMD EPYC).", "the free atom in DD-PBE0, in our DFT code (1 atoms): 77 s on 8 vCPUs (AMD EPYC 9755).", "the guest's own crystal, relaxed in r²SCAN, in our DFT code (2 atoms): 22 s on 8 vCPUs (AMD EPYC).", "the guest's own crystal, relaxed in r²SCAN+rVV10, in our DFT code (2 atoms): 30 s on 8 vCPUs (AMD EPYC).", "the guest's own crystal, relaxed in PBEsol, in our DFT code (2 atoms): 14 s on 8 vCPUs (AMD EPYC)."]}